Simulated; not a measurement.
{"formula": "CsCaIBr2", "space_group": "I4/mcm", "property": "electric field gradients and quadrupole couplings", "method": {"name": "r²SCAN+rVV10", "program": "dft", "known_error": "In our tests on 74 crystals, 83 quadrupole couplings of various elements lay typically 10% from the measured ones, and within 25% four times in five, though small ones can be far off."}, "notes": ["The gradients are for atoms at rest. Vzz is the tensor's principal value of largest size. A coupling is the size of eQVzz/h, for the isotope's tabulated quadrupole moment Q (Stone, IAEA, INDC(NDS)-0833, 2021).", "Spin–orbit coupling is left out, which can move the gradients at and beside I. In our tests it moved some heavy elements' by next to nothing, and Bi's in Bi₂Se₃ by over half.", "The remaining notes are on the crystal's structure and ground state.", "The gap of a halide in r²SCAN+rVV10 is typically 25 to 35% too narrow, by our tests.", "With spin–orbit coupling a gap in r²SCAN+rVV10 is usually too narrow, so it needn't be nearer the real one than the gap without."], "structure": {"cell": {"a": 7.855, "c": 12.43}, "sites": [["Cs", "4b", 0, 0.5, 0.25], ["Ca", "4c", 0, 0, 0], ["I", "4a", 0, 0, 0.25], ["Br", "8h", 0.1889, 0.6889, 0]], "relaxed_in": "r²SCAN+rVV10", "starting_structure": "a calculated one, made by putting other elements into a structure from the Materials Project or the Crystallography Open Database and relaxing it with the learned potential PET-OMat"}, "values": {"sites": {"Cs": {"Vzz_1e21_V_per_m2": -1.93, "asymmetry": 0.0, "isotope": "133Cs", "quadrupole_coupling_size_MHz": 0.16, "highest_NQR_line_MHz": 0.034}, "Ca": {"Vzz_1e21_V_per_m2": 1.45, "asymmetry": 0.0, "isotope": "43Ca", "quadrupole_coupling_size_MHz": 1.43, "highest_NQR_line_MHz": 0.306}, "I": {"Vzz_1e21_V_per_m2": 12.8, "asymmetry": 0.0, "isotope": "127I", "quadrupole_coupling_size_MHz": 212, "highest_NQR_line_MHz": 63.7}, "Br": {"Vzz_1e21_V_per_m2": 8.96, "asymmetry": 0.36, "Vzz_axis": "at right angles to c", "isotope": "79Br", "quadrupole_coupling_size_MHz": 66.9, "highest_NQR_line_MHz": 34.2}}}, "ground_state": {"method": "r²SCAN+rVV10", "program": "dft", "energy_above_hull_meV_per_atom": 4, "magnetic_order": "none"}, "notes_on_the_results": {"notes": ["By Löwdin's projections, Br's p orbital along the axis of Vzz holds 1.79 electrons, and the two across it 1.85 each on average. These counts move charge from anions to cations, so they compare only between sites with like neighbours, and to about 0.03 electron. In our tests an imbalance of under 0.2 electron followed the gradient poorly."]}, "run_times": {"this_property": ["r²SCAN+rVV10 single point with electric field gradients (10 atoms, 5×5×5 k-mesh): 29 s on 4 vCPUs (Intel Xeon).", "r²SCAN+rVV10 single point (10 atoms, 5×5×5 k-mesh): 36 s on 4 vCPUs (Intel Xeon).", "Together these used 4.3 vCPU-minutes."]}}